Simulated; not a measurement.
{"formula": "HfTi4Ru", "space_group": "C2/m", "property": "magnetic ground state among collinear orders", "method": {"name": "r²SCAN", "program": "dft", "known_error": "On metals with no moment on V to Ni or in an f shell in our tests, it told rightly whether a magnet has a net moment or is an antiferromagnet in 4 of 7, gave moments to 7 of 18 that have no magnetic order, and made weak magnets' moments several times too large. Its competing phases and elements may have used any of our builds. Put on one zero, their energies agreed within 0.13 meV per atom in nine of ten, but about one magnetic run in fifty ended in another state."}, "notes": ["The values leave out spin–orbit coupling."], "values": {"magnetic_order": "none", "kind_of_order_is_decided_in_this_method": true, "net_moment_μB_per_formula_unit": 0.0}, "structure": {"cell": {"a": 9.741, "b": 4.518, "c": 5.548, "beta": 123.1}, "sites": [["Hf", "2a", 0, 0, 0], ["Ti", "4i", 0.2937, 0, 0.6478], ["Ti", "4i", 0.3475, 0, 0.1891], ["Ru", "2c", 0, 0, 0.5]], "relaxed_in": "r²SCAN", "starting_structure": "a calculated one from the Alexandria database"}, "ground_state": {"method": "r²SCAN", "program": "dft", "energy_above_hull_meV_per_atom": 17}, "notes_on_the_results": {"notes": ["No lower state came from starting with parallel or opposed spins."]}}